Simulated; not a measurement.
{"material": "amorphous Zr₀.₈Al₀.₂O₁.₉ on GaN", "family": "amorphous insulators on GaN and silicon carbide", "design": {"channel": "GaN", "host": "Zr", "guest": "Al", "share": 0.2, "nitrogen": 0}, "what": "one periodic stack of amorphous Zr₀.₈Al₀.₂O₁.₉ and GaN(0001), with two interfaces", "formula": "Al8Ga120Zr32H18N120O85", "method": "Quenched from the melt with the learned potential PET-MAD, and partly relaxed in r²SCAN with the channel's inner planes held. The barriers use this stack's line-up, HSE06 edges for the channel, and dielectric-dependent PBE0 edges for the vibrating glass. The channel is two mirrored halves, whose backs are capped with hydrogen and face each other across a gap.", "check_against_measurements": {"summary": "Barriers for holes were compared with 18 photoemission values from three groups, mostly of simple oxides on GaN. A change of insulator within one group's values was 0.63 eV off, against 1.03 eV for predicting no change, but among the metal oxides alone it was hardly better than predicting no change. Barriers for electrons failed the same check (1.6 eV off, no better than no change), and oxynitrides, the interface's own dipole and the other properties are unchecked.", "properties": {"barrier for holes": {"bar": "missed, with an error in a change of 0.63 eV, where 0.5 was allowed and predicting no change gives 1.03", "least_change_taken_as_resolved": "0.65 eV"}}, "failed": {"barrier for electrons": "an error in a change of 1.63 eV, against a bar of 0.50 and 1.60 for predicting no change"}}, "known_limit": "Against 12 measured cases on GaN and SiC, ten of this method's conduction edges were within about 0.8 eV, as often high as low. MgO's was about 3 eV too low, and that of an oxide of Al and Ti 1.5 eV too high. So a change in the barrier for electrons between insulators was no better than predicting none.", "caveats": ["By our own rule, a cell is partly crystallised if its cations' strongest Bragg peak is over half a perfect crystal's. Glassy ones have 0.15 to 0.4 of it, and some lie between.", "The hybrid's gaps of these glasses can miss those of real films by about 2 eV either way. Silica's is 9.9 eV against a measured 8.9 (Afanas'ev and Stesmans, 2000), and MgO's barriers on GaN are 2.3 eV for holes and 0.1 for electrons, against a measured 1.2 and 2.8 (Supardan and colleagues, 2019)."], "against_photoemission": "This very pair wasn't compared. In the check's ZrO₂ on GaN, the insulator's conduction edge over the channel's valence edge is 0.32 eV below one group's measured value, and the barrier for holes is 0.75 eV above one group's measured value. This design may miss by another amount.", "quench_ps": 13.8, "partly_crystallised": false, "strongest_bragg_peak_of_the_cations": 0.261, "barriers_ev": {"electrons": 1.415, "holes": 1.228}, "r2scan_gap_at_one_k_point_ev": 2.404, "largest_force_left_ev_angstrom": 0.098, "structure_from_learned_potential": {"lattice_angstrom": [[9.567, 5.524, 0.0], [-9.567, 5.524, 0.0], [0.0, 0.0, 46.04]], "sites_fractional": [["Ga", 0.0031, 0.5015, 0.6079], ["Ga", 0.1671, 0.8338, 0.6126], ["Ga", 0.9999, 0.0012, 0.6104], ["Ga", 0.169, 0.3353, 0.6087], ["Ga", 0.3359, 0.6675, 0.6084], ["Ga", 0.3293, 0.1656, 0.6098], ["Ga", 0.5024, 0.498, 0.6082], ["Ga", 0.6741, 0.8402, 0.6092], ["Ga", 0.5017, 0.0017, 0.6097], ["Ga", 0.669, 0.3333, 0.6079], ["Ga", 0.8336, 0.6648, 0.6093], ["Ga", 0.8365, 0.1691, 0.6087], ["N", 0.17, 0.67, 0.5959], ["N", 0.3321, 0.9998, 0.5967], ["N", 0.1651, 0.1671, 0.5954], ["N", 0.336, 0.5002, 0.5951], ["N", 0.5029, 0.8344, 0.5959], ["N", 0.5, 0.3309, 0.5955], ["N", 0.6673, 0.6686, 0.5955], ["N", 0.8367, 0.0028, 0.595], ["N", 0.6681, 0.1674, 0.5946], ["N", 0.8357, 0.4983, 0.5945], ["N", 0.0019, 0.835, 0.5967], ["N", 0.0039, 0.3359, 0.595], ["Ga", 0.1671, 0.6679, 0.5533], ["Ga", 0.3328, 0.9995, 0.5539], ["Ga", 0.1662, 0.1664, 0.5531], ["Ga", 0.3335, 0.4998, 0.5528], ["Ga", 0.5008, 0.8338, 0.5533], ["Ga", 0.4997, 0.3326, 0.5529], ["Ga", 0.667, 0.6672, 0.5531], ["Ga", 0.8341, 0.0003, 0.5529], ["Ga", 0.6668, 0.1666, 0.5528], ["Ga", 0.8336, 0.4998, 0.5526], ["Ga", 0.0009, 0.8339, 0.5539], ["Ga", 0.0003, 0.3336, 0.5528], ["N", 0.0, 0.5, 0.5391], ["N", 0.1667, 0.8333, 0.5391], ["N", 0.0, 0.0, 0.5391], ["N", 0.1667, 0.3333, 0.5391], ["N", 0.3333, 0.6667, 0.5391], ["N", 0.3333, 0.1667, 0.5391], ["N", 0.5, 0.5, 0.5391], ["N", 0.6667, 0.8333, 0.5391], ["N", 0.5, 0.0, 0.5391], ["N", 0.6667, 0.3333, 0.5391], ["N", 0.8333, 0.6667, 0.5391], ["N", 0.8333, 0.1667, 0.5391], ["Ga", 0.0, 0.5, 0.4966], ["Ga", 0.1667, 0.8333, 0.4966], ["Ga", 0.0, 0.0, 0.4966], ["Ga", 0.1667, 0.3333, 0.4966], ["Ga", 0.3333, 0.6667, 0.4966], ["Ga", 0.3333, 0.1667, 0.4966], ["Ga", 0.5, 0.5, 0.4966], ["Ga", 0.6667, 0.8333, 0.4966], ["Ga", 0.5, 0.0, 0.4966], ["Ga", 0.6667, 0.3333, 0.4966], ["Ga", 0.8333, 0.6667, 0.4966], ["Ga", 0.8333, 0.1667, 0.4966], ["N", 0.1667, 0.6667, 0.4827], ["N", 0.3333, 1.0, 0.4827], ["N", 0.1667, 0.1667, 0.4827], ["N", 0.3333, 0.5, 0.4827], ["N", 0.5, 0.8333, 0.4827], ["N", 0.5, 0.3333, 0.4827], ["N", 0.6667, 0.6667, 0.4827], ["N", 0.8333, 1.0, 0.4827], ["N", 0.6667, 0.1667, 0.4827], ["N", 0.8333, 0.5, 0.4827], ["N", 0.0, 0.8333, 0.4827], ["N", 1.0, 0.3333, 0.4827], ["Ga", 0.1667, 0.6667, 0.4402], ["Ga", 0.3333, 1.0, 0.4402], ["Ga", 0.1667, 0.1667, 0.4402], ["Ga", 0.3333, 0.5, 0.4402], ["Ga", 0.5, 0.8333, 0.4402], ["Ga", 0.5, 0.3333, 0.4402], ["Ga", 0.6667, 0.6667, 0.4402], ["Ga", 0.8333, 1.0, 0.4402], ["Ga", 0.6667, 0.1667, 0.4402], ["Ga", 0.8333, 0.5, 0.4402], ["Ga", 0.0, 0.8333, 0.4402], ["Ga", 1.0, 0.3333, 0.4402], ["N", 0.0, 0.5, 0.4263], ["N", 0.1667, 0.8333, 0.4263], ["N", 0.0, 0.0, 0.4263], ["N", 0.1667, 0.3333, 0.4263], ["N", 0.3333, 0.6667, 0.4263], ["N", 0.3333, 0.1667, 0.4263], ["N", 0.5, 0.5, 0.4263], ["N", 0.6667, 0.8333, 0.4263], ["N", 0.5, 0.0, 0.4263], ["N", 0.6667, 0.3333, 0.4263], ["N", 0.8333, 0.6667, 0.4263], ["N", 0.8333, 0.1667, 0.4263], ["Ga", 0.0, 0.5, 0.3838], ["Ga", 0.1667, 0.8333, 0.3838], ["Ga", 0.0, 0.0, 0.3838], ["Ga", 0.1667, 0.3333, 0.3838], ["Ga", 0.3333, 0.6667, 0.3838], ["Ga", 0.3333, 0.1667, 0.3838], ["Ga", 0.5, 0.5, 0.3838], ["Ga", 0.6667, 0.8333, 0.3838], ["Ga", 0.5, 0.0, 0.3838], ["Ga", 0.6667, 0.3333, 0.3838], ["Ga", 0.8333, 0.6667, 0.3838], ["Ga", 0.8333, 0.1667, 0.3838], ["N", 0.1667, 0.6667, 0.3699], ["N", 0.3333, 1.0, 0.3699], ["N", 0.1667, 0.1667, 0.3699], ["N", 0.3333, 0.5, 0.3699], ["N", 0.5, 0.8333, 0.3699], ["N", 0.5, 0.3333, 0.3699], ["N", 0.6667, 0.6667, 0.3699], ["N", 0.8333, 1.0, 0.3699], ["N", 0.6667, 0.1667, 0.3699], ["N", 0.8333, 0.5, 0.3699], ["N", 0.0, 0.8333, 0.3699], ["N", 1.0, 0.3333, 0.3699], ["H", 0.3333, 1.0, 0.3477], ["H", 0.1667, 0.1667, 0.3477], ["H", 0.3333, 0.5, 0.3477], ["H", 0.5, 0.8333, 0.3477], ["H", 0.6667, 0.6667, 0.3477], ["H", 0.6667, 0.1667, 0.3477], ["H", 0.8333, 0.5, 0.3477], ["H", 0.0, 0.8333, 0.3477], ["H", 1.0, 0.3333, 0.3477], ["Ga", 0.0041, 0.5016, 0.9971], ["Ga", 0.1684, 0.8358, 0.9982], ["Ga", 0.997, 0.9977, 0.9998], ["Ga", 0.1681, 0.3299, 0.0005], ["Ga", 0.3367, 0.6716, 0.9987], ["Ga", 0.3369, 0.1687, 0.0016], ["Ga", 0.5032, 0.5059, 0.0013], ["Ga", 0.6706, 0.8358, 0.998], ["Ga", 0.5022, 0.0032, 0.9984], ["Ga", 0.6692, 0.3339, 0.0027], ["Ga", 0.8405, 0.6646, 0.0023], ["Ga", 0.8351, 0.1711, 0.9985], ["N", 0.168, 0.6678, 0.0123], ["N", 0.3353, 0.0013, 0.0137], ["N", 0.1662, 0.1629, 0.014], ["N", 0.3336, 0.5022, 0.0132], ["N", 0.5046, 0.8357, 0.0129], ["N", 0.5022, 0.3376, 0.0147], ["N", 0.6729, 0.6707, 0.0135], ["N", 0.8331, 0.0029, 0.0127], ["N", 0.6672, 0.1657, 0.0141], ["N", 0.8379, 0.495, 0.0153], ["N", 0.0047, 0.8379, 0.0145], ["N", 0.0037, 0.3351, 0.0132], ["Ga", 0.1662, 0.6664, 0.0553], ["Ga", 0.3336, 0.9995, 0.056], ["Ga", 0.1662, 0.1658, 0.0564], ["Ga", 0.3329, 0.5005, 0.0561], ["Ga", 0.5009, 0.8339, 0.0556], ["Ga", 0.5003, 0.3338, 0.0569], ["Ga", 0.6679, 0.6679, 0.0562], ["Ga", 0.8331, 0.0005, 0.0557], ["Ga", 0.6666, 0.1656, 0.0563], ["Ga", 0.8348, 0.4991, 0.0569], ["Ga", 0.0018, 0.8348, 0.0564], ["Ga", 0.0, 0.334, 0.0557], ["N", 0.0, 0.5, 0.0703], ["N", 0.1667, 0.8333, 0.0703], ["N", 0.0, 0.0, 0.0703], ["N", 0.1667, 0.3333, 0.0703], ["N", 0.3333, 0.6667, 0.0703], ["N", 0.3333, 0.1667, 0.0703], ["N", 0.5, 0.5, 0.0703], ["N", 0.6667, 0.8333, 0.0703], ["N", 0.5, 0.0, 0.0703], ["N", 0.6667, 0.3333, 0.0703], ["N", 0.8333, 0.6667, 0.0703], ["N", 0.8333, 0.1667, 0.0703], ["Ga", 0.0, 0.5, 0.1128], ["Ga", 0.1667, 0.8333, 0.1128], ["Ga", 0.0, 0.0, 0.1128], ["Ga", 0.1667, 0.3333, 0.1128], ["Ga", 0.3333, 0.6667, 0.1128], ["Ga", 0.3333, 0.1667, 0.1128], ["Ga", 0.5, 0.5, 0.1128], ["Ga", 0.6667, 0.8333, 0.1128], ["Ga", 0.5, 0.0, 0.1128], ["Ga", 0.6667, 0.3333, 0.1128], ["Ga", 0.8333, 0.6667, 0.1128], ["Ga", 0.8333, 0.1667, 0.1128], ["N", 0.1667, 0.6667, 0.1267], ["N", 0.3333, 1.0, 0.1267], ["N", 0.1667, 0.1667, 0.1267], ["N", 0.3333, 0.5, 0.1267], ["N", 0.5, 0.8333, 0.1267], ["N", 0.5, 0.3333, 0.1267], ["N", 0.6667, 0.6667, 0.1267], ["N", 0.8333, 1.0, 0.1267], ["N", 0.6667, 0.1667, 0.1267], ["N", 0.8333, 0.5, 0.1267], ["N", 0.0, 0.8333, 0.1267], ["N", 1.0, 0.3333, 0.1267], ["Ga", 0.1667, 0.6667, 0.1692], ["Ga", 0.3333, 1.0, 0.1692], ["Ga", 0.1667, 0.1667, 0.1692], ["Ga", 0.3333, 0.5, 0.1692], ["Ga", 0.5, 0.8333, 0.1692], ["Ga", 0.5, 0.3333, 0.1692], ["Ga", 0.6667, 0.6667, 0.1692], ["Ga", 0.8333, 1.0, 0.1692], ["Ga", 0.6667, 0.1667, 0.1692], ["Ga", 0.8333, 0.5, 0.1692], ["Ga", 0.0, 0.8333, 0.1692], ["Ga", 1.0, 0.3333, 0.1692], ["N", 0.0, 0.5, 0.1831], ["N", 0.1667, 0.8333, 0.1831], ["N", 0.0, 0.0, 0.1831], ["N", 0.1667, 0.3333, 0.1831], ["N", 0.3333, 0.6667, 0.1831], ["N", 0.3333, 0.1667, 0.1831], ["N", 0.5, 0.5, 0.1831], ["N", 0.6667, 0.8333, 0.1831], ["N", 0.5, 0.0, 0.1831], ["N", 0.6667, 0.3333, 0.1831], ["N", 0.8333, 0.6667, 0.1831], ["N", 0.8333, 0.1667, 0.1831], ["Ga", 0.0, 0.5, 0.2256], ["Ga", 0.1667, 0.8333, 0.2256], ["Ga", 0.0, 0.0, 0.2256], ["Ga", 0.1667, 0.3333, 0.2256], ["Ga", 0.3333, 0.6667, 0.2256], ["Ga", 0.3333, 0.1667, 0.2256], ["Ga", 0.5, 0.5, 0.2256], ["Ga", 0.6667, 0.8333, 0.2256], ["Ga", 0.5, 0.0, 0.2256], ["Ga", 0.6667, 0.3333, 0.2256], ["Ga", 0.8333, 0.6667, 0.2256], ["Ga", 0.8333, 0.1667, 0.2256], ["N", 0.1667, 0.6667, 0.2395], ["N", 0.3333, 1.0, 0.2395], ["N", 0.1667, 0.1667, 0.2395], ["N", 0.3333, 0.5, 0.2395], ["N", 0.5, 0.8333, 0.2395], ["N", 0.5, 0.3333, 0.2395], ["N", 0.6667, 0.6667, 0.2395], ["N", 0.8333, 1.0, 0.2395], ["N", 0.6667, 0.1667, 0.2395], ["N", 0.8333, 0.5, 0.2395], ["N", 0.0, 0.8333, 0.2395], ["N", 1.0, 0.3333, 0.2395], ["H", 0.3333, 1.0, 0.2617], ["H", 0.1667, 0.1667, 0.2617], ["H", 0.3333, 0.5, 0.2617], ["H", 0.5, 0.8333, 0.2617], ["H", 0.6667, 0.6667, 0.2617], ["H", 0.6667, 0.1667, 0.2617], ["H", 0.8333, 0.5, 0.2617], ["H", 0.0, 0.8333, 0.2617], ["H", 1.0, 0.3333, 0.2617], ["O", 0.0916, 0.1657, 0.8167], ["O", 0.0746, 0.9596, 0.6983], ["O", 0.8654, 0.5308, 0.9114], ["O", 0.1371, 0.8277, 0.8419], ["O", 0.1716, 0.1901, 0.7518], ["Zr", 0.3095, 0.6761, 0.7441], ["O", 0.6577, 0.3433, 0.9619], ["Zr", 0.3688, 0.8641, 0.931], ["O", 0.4173, 0.1629, 0.7541], ["O", 0.3061, 0.5205, 0.9116], ["O", 0.7778, 0.6536, 0.8529], ["O", 0.1868, 0.8427, 0.9583], ["Zr", 0.777, 0.4663, 0.7272], ["Zr", 0.1229, 0.3959, 0.9293], ["O", 0.9003, 0.9249, 0.846], ["O", 0.0054, 0.5064, 0.6494], ["O", 0.8256, 0.3636, 0.693], ["Zr", 0.8569, 0.9058, 0.6874], ["O", 0.9561, 0.6285, 0.7994], ["O", 0.5747, 0.0875, 0.7856], ["O", 0.5084, 0.5063, 0.9604], ["O", 0.8696, 0.179, 0.8485], ["Zr", 0.5448, 0.0853, 0.7388], ["O", 0.3139, 0.1892, 0.6494], ["O", 0.61, 0.6879, 0.7554], ["O", 0.6989, 0.9412, 0.8138], ["O", 0.0888, 0.4325, 0.8096], ["O", 0.6815, 0.3985, 0.8639], ["O", 0.107, 0.2185, 0.9074], ["O", 0.9482, 0.5165, 0.848], ["Zr", 0.067, 0.977, 0.7449], ["Zr", 0.0731, 0.9473, 0.8205], ["Zr", 0.4996, 0.5321, 0.7888], ["O", 0.096, 0.3637, 0.7044], ["Al", 0.2692, 0.2318, 0.8361], ["O", 0.3147, 0.2604, 0.7021], ["O", 0.7234, 0.6834, 0.8011], ["Al", 0.5546, 0.5816, 0.7235], ["O", 0.7098, 0.0946, 0.7128], ["O", 0.8145, 0.7368, 0.9201], ["Zr", 0.5048, 0.2168, 0.8852], ["O", 0.9731, 0.4914, 0.7426], ["Zr", 0.1454, 0.3187, 0.7876], ["O", 0.34, 0.3349, 0.802], ["Zr", 0.5232, 0.6655, 0.6676], ["O", 0.9979, 0.0197, 0.6507], ["Zr", 0.8362, 0.3305, 0.867], ["O", 0.4091, 0.5915, 0.7058], ["O", 0.6876, 0.8421, 0.6502], ["Zr", 0.7785, 0.5157, 0.8232], ["Zr", 0.0028, 0.7277, 0.9314], ["O", 0.8235, 0.6311, 0.6472], ["Zr", 0.4845, 0.3052, 0.6751], ["O", 0.9229, 0.6249, 0.6954], ["Zr", 0.4758, 0.1935, 0.8001], ["O", 0.4903, 0.0031, 0.959], ["O", 0.2766, 0.3658, 0.8579], ["Zr", 0.1642, 0.5139, 0.6746], ["O", 0.8377, 0.6329, 0.7525], ["O", 0.1778, 0.7654, 0.9055], ["O", 0.5506, 0.3852, 0.9124], ["O", 0.2686, 0.6505, 0.8513], ["Al", 0.792, 0.7603, 0.7647], ["O", 0.5245, 0.0185, 0.6486], ["O", 0.0194, 0.4762, 0.9558], ["O", 0.073, 0.9295, 0.9115], ["Zr", 0.2136, 0.9356, 0.8809], ["Zr", 0.6804, 0.156, 0.6719], ["O", 0.843, 0.9917, 0.9026], ["Al", 0.348, 0.2654, 0.7401], ["O", 0.4154, 0.9995, 0.8904], ["O", 0.5013, 0.4915, 0.6493], ["O", 0.9598, 0.8903, 0.7824], ["O", 0.5648, 0.6323, 0.8889], ["O", 0.8354, 0.1775, 0.6479], ["Zr", 0.9029, 0.2723, 0.7275], ["O", 0.2613, 0.0579, 0.802], ["O", 0.3148, 0.1461, 0.9043], ["Zr", 0.7143, 0.5662, 0.8929], ["O", 0.5161, 0.1674, 0.6983], ["Zr", 0.7741, 0.1417, 0.8046], ["O", 0.1644, 0.2965, 0.9606], ["O", 0.9832, 0.9877, 0.9586], ["O", 0.8661, 0.8847, 0.7337], ["O", 0.8296, 0.1986, 0.9593], ["Zr", 0.1308, 0.1899, 0.6775], ["Al", 0.5116, 0.3549, 0.9496], ["Zr", 0.8107, 0.3358, 0.936], ["O", 0.4254, 0.2079, 0.8438], ["O", 0.1906, 0.6864, 0.7767], ["O", 0.1675, 0.3482, 0.6497], ["O", 0.1104, 0.8182, 0.7404], ["Al", 0.8347, 0.8974, 0.934], ["O", 0.9605, 0.3472, 0.902], ["Al", 0.8484, 0.5025, 0.6645], ["O", 0.6736, 0.3387, 0.6497], ["Zr", 0.1731, 0.1235, 0.9346], ["O", 0.9436, 0.1053, 0.7002], ["O", 0.4454, 0.8731, 0.7399], ["Zr", 0.1102, 0.7888, 0.6931], ["Zr", 0.1253, 0.6211, 0.8225], ["O", 0.6745, 0.7259, 0.6985], ["O", 0.9041, 0.6513, 0.9673], ["O", 0.4949, 0.6228, 0.8292], ["Zr", 0.5041, 0.6697, 0.9321], ["O", 0.4879, 0.8073, 0.9093], ["O", 0.3408, 0.6473, 0.6493], ["Zr", 0.6993, 0.783, 0.8355], ["O", 0.7227, 0.2828, 0.7467], ["O", 0.9228, 0.211, 0.7696], ["Al", 0.0195, 0.6532, 0.7625], ["O", 0.3546, 0.2045, 0.9611], ["O", 0.1559, 0.0737, 0.8584], ["Zr", 0.9745, 0.098, 0.8724], ["O", 0.3164, 0.5261, 0.7702], ["O", 0.3604, 0.691, 0.9583], ["O", 0.7322, 0.2844, 0.8225], ["O", 0.2064, 0.6708, 0.7043], ["O", 0.4743, 0.4335, 0.7478], ["O", 0.6151, 0.4676, 0.7032], ["O", 0.6885, 0.2277, 0.9004], ["Zr", 0.3679, 0.56, 0.8673], ["O", 0.68, 0.8252, 0.9568], ["O", 0.165, 0.8223, 0.6525], ["O", 0.6007, 0.41, 0.798]]}, "structure_after_r2scan": {"lattice_angstrom": [[9.567, 5.524, 0.0], [-9.567, 5.524, 0.0], [0.0, 0.0, 46.04]], "sites_fractional": [["Ga", 0.0017, 0.501, 0.6083], ["Ga", 0.1649, 0.8333, 0.6132], ["Ga", 0.9983, 0.0006, 0.6114], ["Ga", 0.1672, 0.3344, 0.6093], ["Ga", 0.3337, 0.6669, 0.6085], ["Ga", 0.3282, 0.1651, 0.6096], ["Ga", 0.5009, 0.4985, 0.6083], ["Ga", 0.6727, 0.8396, 0.6095], ["Ga", 0.4997, 0.0007, 0.6099], ["Ga", 0.6675, 0.3333, 0.608], ["Ga", 0.8321, 0.6647, 0.6097], ["Ga", 0.8347, 0.1691, 0.6089], ["N", 0.1683, 0.6698, 0.5962], ["N", 0.3303, 0.9986, 0.5968], ["N", 0.163, 0.1663, 0.5958], ["N", 0.334, 0.4996, 0.5953], ["N", 0.5013, 0.8338, 0.5961], ["N", 0.499, 0.3315, 0.5955], ["N", 0.6663, 0.6683, 0.5956], ["N", 0.8358, 0.0029, 0.5954], ["N", 0.6662, 0.1671, 0.5948], ["N", 0.8347, 0.4984, 0.5947], ["N", 0.0004, 0.835, 0.597], ["N", 0.0026, 0.3358, 0.5952], ["Ga", 0.1669, 0.668, 0.5534], ["Ga", 0.3325, 0.9992, 0.554], ["Ga", 0.1656, 0.1662, 0.5533], ["Ga", 0.3332, 0.4997, 0.5529], ["Ga", 0.5007, 0.8338, 0.5533], ["Ga", 0.4998, 0.3328, 0.5529], ["Ga", 0.667, 0.6673, 0.5532], ["Ga", 0.8342, 0.0004, 0.5532], ["Ga", 0.6666, 0.1666, 0.5529], ["Ga", 0.8336, 0.4999, 0.5527], ["Ga", 0.0007, 0.8341, 0.5542], ["Ga", 0.0003, 0.3336, 0.553], ["N", 0.0, 0.5, 0.5391], ["N", 0.1667, 0.8333, 0.5391], ["N", 0.0, 0.0, 0.5391], ["N", 0.1667, 0.3333, 0.5391], ["N", 0.3333, 0.6667, 0.5391], ["N", 0.3333, 0.1667, 0.5391], ["N", 0.5, 0.5, 0.5391], ["N", 0.6667, 0.8333, 0.5391], ["N", 0.5, 0.0, 0.5391], ["N", 0.6667, 0.3333, 0.5391], ["N", 0.8333, 0.6667, 0.5391], ["N", 0.8333, 0.1667, 0.5391], ["Ga", 0.0, 0.5, 0.4966], ["Ga", 0.1667, 0.8333, 0.4966], ["Ga", 0.0, 0.0, 0.4966], ["Ga", 0.1667, 0.3333, 0.4966], ["Ga", 0.3333, 0.6667, 0.4966], ["Ga", 0.3333, 0.1667, 0.4966], ["Ga", 0.5, 0.5, 0.4966], ["Ga", 0.6667, 0.8333, 0.4966], ["Ga", 0.5, 0.0, 0.4966], ["Ga", 0.6667, 0.3333, 0.4966], ["Ga", 0.8333, 0.6667, 0.4966], ["Ga", 0.8333, 0.1667, 0.4966], ["N", 0.1667, 0.6667, 0.4827], ["N", 0.3333, 1.0, 0.4827], ["N", 0.1667, 0.1667, 0.4827], ["N", 0.3333, 0.5, 0.4827], ["N", 0.5, 0.8333, 0.4827], ["N", 0.5, 0.3333, 0.4827], ["N", 0.6667, 0.6667, 0.4827], ["N", 0.8333, 1.0, 0.4827], ["N", 0.6667, 0.1667, 0.4827], ["N", 0.8333, 0.5, 0.4827], ["N", 0.0, 0.8333, 0.4827], ["N", 1.0, 0.3333, 0.4827], ["Ga", 0.1667, 0.6667, 0.4402], ["Ga", 0.3333, 1.0, 0.4402], ["Ga", 0.1667, 0.1667, 0.4402], ["Ga", 0.3333, 0.5, 0.4402], ["Ga", 0.5, 0.8333, 0.4402], ["Ga", 0.5, 0.3333, 0.4402], ["Ga", 0.6667, 0.6667, 0.4402], ["Ga", 0.8333, 1.0, 0.4402], ["Ga", 0.6667, 0.1667, 0.4402], ["Ga", 0.8333, 0.5, 0.4402], ["Ga", 0.0, 0.8333, 0.4402], ["Ga", 1.0, 0.3333, 0.4402], ["N", 0.0, 0.5, 0.4263], ["N", 0.1667, 0.8333, 0.4263], ["N", 0.0, 0.0, 0.4263], ["N", 0.1667, 0.3333, 0.4263], ["N", 0.3333, 0.6667, 0.4263], ["N", 0.3333, 0.1667, 0.4263], ["N", 0.5, 0.5, 0.4263], ["N", 0.6667, 0.8333, 0.4263], ["N", 0.5, 0.0, 0.4263], ["N", 0.6667, 0.3333, 0.4263], ["N", 0.8333, 0.6667, 0.4263], ["N", 0.8333, 0.1667, 0.4263], ["Ga", 0.0, 0.5, 0.3838], ["Ga", 0.1667, 0.8333, 0.3838], ["Ga", 0.0, 0.0, 0.3838], ["Ga", 0.1667, 0.3333, 0.3838], ["Ga", 0.3333, 0.6667, 0.3838], ["Ga", 0.3333, 0.1667, 0.3838], ["Ga", 0.5, 0.5, 0.3838], ["Ga", 0.6667, 0.8333, 0.3838], ["Ga", 0.5, 0.0, 0.3838], ["Ga", 0.6667, 0.3333, 0.3838], ["Ga", 0.8333, 0.6667, 0.3838], ["Ga", 0.8333, 0.1667, 0.3838], ["N", 0.1667, 0.6667, 0.3699], ["N", 0.3333, 1.0, 0.3699], ["N", 0.1667, 0.1667, 0.3699], ["N", 0.3333, 0.5, 0.3699], ["N", 0.5, 0.8333, 0.3699], ["N", 0.5, 0.3333, 0.3699], ["N", 0.6667, 0.6667, 0.3699], ["N", 0.8333, 1.0, 0.3699], ["N", 0.6667, 0.1667, 0.3699], ["N", 0.8333, 0.5, 0.3699], ["N", 0.0, 0.8333, 0.3699], ["N", 1.0, 0.3333, 0.3699], ["H", 0.3333, 1.0, 0.3477], ["H", 0.1667, 0.1667, 0.3477], ["H", 0.3333, 0.5, 0.3477], ["H", 0.5, 0.8333, 0.3477], ["H", 0.6667, 0.6667, 0.3477], ["H", 0.6667, 0.1667, 0.3477], ["H", 0.8333, 0.5, 0.3477], ["H", 0.0, 0.8333, 0.3477], ["H", 1.0, 0.3333, 0.3477], ["Ga", 0.0011, 0.4992, 0.997], ["Ga", 0.1656, 0.8337, 0.9982], ["Ga", 0.9942, 0.9961, 0.0], ["Ga", 0.1659, 0.3287, 0.0004], ["Ga", 0.3335, 0.6701, 0.9992], ["Ga", 0.334, 0.1668, 0.0014], ["Ga", 0.5009, 0.5043, 0.0014], ["Ga", 0.6676, 0.8339, 0.9984], ["Ga", 0.4993, 0.0012, 0.9983], ["Ga", 0.6663, 0.3326, 0.0027], ["Ga", 0.838, 0.6638, 0.0025], ["Ga", 0.8327, 0.1702, 0.9984], ["N", 0.1649, 0.6659, 0.0125], ["N", 0.3329, 0.9998, 0.0136], ["N", 0.164, 0.1617, 0.014], ["N", 0.3316, 0.5009, 0.0133], ["N", 0.5023, 0.8346, 0.013], ["N", 0.4995, 0.3358, 0.0147], ["N", 0.6703, 0.6691, 0.0137], ["N", 0.8306, 0.0019, 0.0128], ["N", 0.6648, 0.1646, 0.0139], ["N", 0.8359, 0.4942, 0.015], ["N", 0.0027, 0.8366, 0.0146], ["N", 0.0015, 0.3338, 0.0132], ["Ga", 0.1657, 0.6662, 0.0554], ["Ga", 0.3332, 0.9994, 0.0559], ["Ga", 0.166, 0.1656, 0.0564], ["Ga", 0.3326, 0.5004, 0.0561], ["Ga", 0.5006, 0.8339, 0.0556], ["Ga", 0.4999, 0.3337, 0.057], ["Ga", 0.6675, 0.6677, 0.0563], ["Ga", 0.8327, 0.0005, 0.0557], ["Ga", 0.6663, 0.1655, 0.0562], ["Ga", 0.8347, 0.499, 0.0568], ["Ga", 0.0016, 0.8347, 0.0565], ["Ga", 0.9998, 0.3338, 0.0557], ["N", 0.0, 0.5, 0.0703], ["N", 0.1667, 0.8333, 0.0703], ["N", 0.0, 0.0, 0.0703], ["N", 0.1667, 0.3333, 0.0703], ["N", 0.3333, 0.6667, 0.0703], ["N", 0.3333, 0.1667, 0.0703], ["N", 0.5, 0.5, 0.0703], ["N", 0.6667, 0.8333, 0.0703], ["N", 0.5, 0.0, 0.0703], ["N", 0.6667, 0.3333, 0.0703], ["N", 0.8333, 0.6667, 0.0703], ["N", 0.8333, 0.1667, 0.0703], ["Ga", 0.0, 0.5, 0.1128], ["Ga", 0.1667, 0.8333, 0.1128], ["Ga", 0.0, 0.0, 0.1128], ["Ga", 0.1667, 0.3333, 0.1128], ["Ga", 0.3333, 0.6667, 0.1128], ["Ga", 0.3333, 0.1667, 0.1128], ["Ga", 0.5, 0.5, 0.1128], ["Ga", 0.6667, 0.8333, 0.1128], ["Ga", 0.5, 0.0, 0.1128], ["Ga", 0.6667, 0.3333, 0.1128], ["Ga", 0.8333, 0.6667, 0.1128], ["Ga", 0.8333, 0.1667, 0.1128], ["N", 0.1667, 0.6667, 0.1267], ["N", 0.3333, 1.0, 0.1267], ["N", 0.1667, 0.1667, 0.1267], ["N", 0.3333, 0.5, 0.1267], ["N", 0.5, 0.8333, 0.1267], ["N", 0.5, 0.3333, 0.1267], ["N", 0.6667, 0.6667, 0.1267], ["N", 0.8333, 1.0, 0.1267], ["N", 0.6667, 0.1667, 0.1267], ["N", 0.8333, 0.5, 0.1267], ["N", 0.0, 0.8333, 0.1267], ["N", 1.0, 0.3333, 0.1267], ["Ga", 0.1667, 0.6667, 0.1692], ["Ga", 0.3333, 1.0, 0.1692], ["Ga", 0.1667, 0.1667, 0.1692], ["Ga", 0.3333, 0.5, 0.1692], ["Ga", 0.5, 0.8333, 0.1692], ["Ga", 0.5, 0.3333, 0.1692], ["Ga", 0.6667, 0.6667, 0.1692], ["Ga", 0.8333, 1.0, 0.1692], ["Ga", 0.6667, 0.1667, 0.1692], ["Ga", 0.8333, 0.5, 0.1692], ["Ga", 0.0, 0.8333, 0.1692], ["Ga", 1.0, 0.3333, 0.1692], ["N", 0.0, 0.5, 0.1831], ["N", 0.1667, 0.8333, 0.1831], ["N", 0.0, 0.0, 0.1831], ["N", 0.1667, 0.3333, 0.1831], ["N", 0.3333, 0.6667, 0.1831], ["N", 0.3333, 0.1667, 0.1831], ["N", 0.5, 0.5, 0.1831], ["N", 0.6667, 0.8333, 0.1831], ["N", 0.5, 0.0, 0.1831], ["N", 0.6667, 0.3333, 0.1831], ["N", 0.8333, 0.6667, 0.1831], ["N", 0.8333, 0.1667, 0.1831], ["Ga", 0.0, 0.5, 0.2256], ["Ga", 0.1667, 0.8333, 0.2256], ["Ga", 0.0, 0.0, 0.2256], ["Ga", 0.1667, 0.3333, 0.2256], ["Ga", 0.3333, 0.6667, 0.2256], ["Ga", 0.3333, 0.1667, 0.2256], ["Ga", 0.5, 0.5, 0.2256], ["Ga", 0.6667, 0.8333, 0.2256], ["Ga", 0.5, 0.0, 0.2256], ["Ga", 0.6667, 0.3333, 0.2256], ["Ga", 0.8333, 0.6667, 0.2256], ["Ga", 0.8333, 0.1667, 0.2256], ["N", 0.1667, 0.6667, 0.2395], ["N", 0.3333, 1.0, 0.2395], ["N", 0.1667, 0.1667, 0.2395], ["N", 0.3333, 0.5, 0.2395], ["N", 0.5, 0.8333, 0.2395], ["N", 0.5, 0.3333, 0.2395], ["N", 0.6667, 0.6667, 0.2395], ["N", 0.8333, 1.0, 0.2395], ["N", 0.6667, 0.1667, 0.2395], ["N", 0.8333, 0.5, 0.2395], ["N", 0.0, 0.8333, 0.2395], ["N", 1.0, 0.3333, 0.2395], ["H", 0.3333, 1.0, 0.2617], ["H", 0.1667, 0.1667, 0.2617], ["H", 0.3333, 0.5, 0.2617], ["H", 0.5, 0.8333, 0.2617], ["H", 0.6667, 0.6667, 0.2617], ["H", 0.6667, 0.1667, 0.2617], ["H", 0.8333, 0.5, 0.2617], ["H", 0.0, 0.8333, 0.2617], ["H", 1.0, 0.3333, 0.2617], ["O", 0.0799, 0.1641, 0.8175], ["O", 0.0825, 0.9692, 0.7012], ["O", 0.8528, 0.5236, 0.9111], ["O", 0.1287, 0.8341, 0.8418], ["O", 0.1586, 0.1917, 0.7508], ["Zr", 0.3013, 0.6759, 0.7448], ["O", 0.6518, 0.3405, 0.9621], ["Zr", 0.3597, 0.8611, 0.9309], ["O", 0.3946, 0.1563, 0.7512], ["O", 0.2921, 0.518, 0.9121], ["O", 0.7603, 0.6482, 0.8521], ["O", 0.1796, 0.8362, 0.9583], ["Zr", 0.7693, 0.4625, 0.7268], ["Zr", 0.1102, 0.3899, 0.9294], ["O", 0.8792, 0.9214, 0.8471], ["O", 0.0044, 0.5064, 0.6499], ["O", 0.8217, 0.3635, 0.6931], ["Zr", 0.8548, 0.9006, 0.6893], ["O", 0.9479, 0.6255, 0.7998], ["O", 0.5566, 0.0985, 0.7867], ["O", 0.5019, 0.5023, 0.9605], ["O", 0.8487, 0.1706, 0.8489], ["Zr", 0.5354, 0.0876, 0.7384], ["O", 0.3159, 0.1888, 0.6489], ["O", 0.5995, 0.6838, 0.7555], ["O", 0.6864, 0.941, 0.8116], ["O", 0.0811, 0.4297, 0.8119], ["O", 0.6648, 0.3906, 0.8625], ["O", 0.0952, 0.2132, 0.9078], ["O", 0.9419, 0.5264, 0.8501], ["Zr", 0.0745, 0.9744, 0.75], ["Zr", 0.053, 0.9453, 0.8216], ["Zr", 0.4869, 0.5233, 0.7887], ["O", 0.0888, 0.3598, 0.7046], ["Al", 0.2498, 0.2328, 0.8385], ["O", 0.3109, 0.2708, 0.7004], ["O", 0.7084, 0.6691, 0.7998], ["Al", 0.5445, 0.5788, 0.7236], ["O", 0.6991, 0.093, 0.713], ["O", 0.8082, 0.7336, 0.9191], ["Zr", 0.4944, 0.2124, 0.8843], ["O", 0.9659, 0.484, 0.743], ["Zr", 0.1322, 0.3173, 0.7878], ["O", 0.3247, 0.3235, 0.8026], ["Zr", 0.5195, 0.6686, 0.6676], ["O", 0.9948, 0.0146, 0.652], ["Zr", 0.8286, 0.3335, 0.8662], ["O", 0.4008, 0.59, 0.7056], ["O", 0.6836, 0.8406, 0.6503], ["Zr", 0.7657, 0.5108, 0.8222], ["Zr", 0.9939, 0.7217, 0.9309], ["O", 0.822, 0.6316, 0.6477], ["Zr", 0.4811, 0.3094, 0.6741], ["O", 0.9181, 0.6261, 0.6962], ["Zr", 0.4331, 0.1814, 0.7976], ["O", 0.4842, 0.9989, 0.9589], ["O", 0.2689, 0.3712, 0.859], ["Zr", 0.1623, 0.5129, 0.6753], ["O", 0.8278, 0.6234, 0.7531], ["O", 0.1697, 0.7652, 0.9049], ["O", 0.5438, 0.378, 0.9123], ["O", 0.2634, 0.6575, 0.8519], ["Al", 0.7827, 0.7538, 0.7636], ["O", 0.5185, 0.0163, 0.649], ["O", 0.01, 0.475, 0.9556], ["O", 0.066, 0.9274, 0.9123], ["Zr", 0.205, 0.937, 0.881], ["Zr", 0.6748, 0.1555, 0.6718], ["O", 0.8289, 0.9885, 0.9047], ["Al", 0.332, 0.266, 0.7379], ["O", 0.407, 0.9982, 0.8911], ["O", 0.4995, 0.4946, 0.6494], ["O", 0.9361, 0.8851, 0.7841], ["O", 0.5495, 0.6187, 0.8915], ["O", 0.8307, 0.1797, 0.648], ["Zr", 0.8951, 0.2683, 0.7274], ["O", 0.2156, 0.0316, 0.7932], ["O", 0.3054, 0.146, 0.9033], ["Zr", 0.7041, 0.5633, 0.8921], ["O", 0.5143, 0.1733, 0.6982], ["Zr", 0.7616, 0.1447, 0.804], ["O", 0.1588, 0.2947, 0.9607], ["O", 0.9765, 0.9846, 0.959], ["O", 0.8708, 0.8773, 0.7339], ["O", 0.8258, 0.1987, 0.9592], ["Zr", 0.1198, 0.1863, 0.6789], ["Al", 0.5055, 0.3515, 0.9493], ["Zr", 0.799, 0.3293, 0.9352], ["O", 0.3916, 0.1823, 0.8423], ["O", 0.182, 0.6793, 0.7777], ["O", 0.1623, 0.3452, 0.6503], ["O", 0.1019, 0.8088, 0.7418], ["Al", 0.827, 0.8909, 0.9348], ["O", 0.9499, 0.3409, 0.9013], ["Al", 0.8486, 0.5042, 0.6648], ["O", 0.6707, 0.34, 0.6498], ["Zr", 0.1648, 0.1209, 0.9345], ["O", 0.93, 0.1001, 0.7003], ["O", 0.4348, 0.8751, 0.7412], ["Zr", 0.1067, 0.7912, 0.694], ["Zr", 0.1151, 0.6203, 0.8237], ["O", 0.666, 0.7269, 0.6994], ["O", 0.8929, 0.6547, 0.9666], ["O", 0.4856, 0.6209, 0.8296], ["Zr", 0.4938, 0.6649, 0.9329], ["O", 0.4746, 0.7988, 0.909], ["O", 0.3357, 0.6468, 0.6495], ["Zr", 0.6887, 0.7819, 0.8318], ["O", 0.7152, 0.2797, 0.7469], ["O", 0.9131, 0.2114, 0.7703], ["Al", 0.0101, 0.6441, 0.763], ["O", 0.3484, 0.2009, 0.9609], ["O", 0.1347, 0.071, 0.8595], ["Zr", 0.9525, 0.0933, 0.8739], ["O", 0.3037, 0.52, 0.771], ["O", 0.3526, 0.688, 0.959], ["O", 0.7538, 0.3063, 0.8213], ["O", 0.1996, 0.6688, 0.705], ["O", 0.4602, 0.4293, 0.748], ["O", 0.6081, 0.4691, 0.7041], ["O", 0.6785, 0.2248, 0.8996], ["Zr", 0.3612, 0.5659, 0.8684], ["O", 0.6723, 0.8181, 0.9574], ["O", 0.1568, 0.821, 0.6531], ["O", 0.5804, 0.3955, 0.7988]]}, "definitions": "The barrier for holes is the channel's valence edge less the insulator's, and that for electrons is the insulator's conduction edge less the channel's. By our own rule, the glass's valence edge passes over one filled level for every 20 anions, which in oxides usually puts it 0.2 to 0.7 eV under the highest, and with nitrogen can put it further. Its conduction edge passes over up to as many empty levels that are spread over fewer than ten atoms.", "run_times": ["r²SCAN and HSE06 on the channel's crystal (4 atoms): 11 s on 16 vCPUs (Intel Xeon).", "melt, quench and vibrations of the glass with PET-MAD, 6 runs (116 atoms): 927 to 3,151 s each on 4 vCPUs (AMD EPYC, Intel Xeon).", "r²SCAN relaxation of the glass in the DFT code, 6 runs (116 atoms): 116 to 660 s each on 16 vCPUs (AMD EPYC, Intel Xeon).", "levels of the glass in the DFT code, once with HSE06 and twice with dielectric-dependent PBE0, 6 runs (116 atoms): 345 to 671 s each on 16 vCPUs (AMD EPYC, Intel Xeon).", "melt and quench of the insulator on the channel with PET-MAD, 10 runs (293 atoms): 1,340 to 3,391 s each on 16 vCPUs (AMD EPYC, Intel Xeon).", "r²SCAN relaxation of the stack in the DFT code, 10 runs (383 atoms): 387 to 665 s each on 16 vCPUs (AMD EPYC, Intel Xeon)."]}